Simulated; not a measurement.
{"formula": "CsNbS3", "space_group": "P2_1/m", "property": "Bader charges", "method": {"name": "r²SCAN+rVV10, with Bader's analysis of the density", "program": "our DFT code", "known_error": "In our tests on over 100 crystals, our DFT code's and VASP's mean charges of an element differed by 0.01 e in the median, and by about 0.3 e at most, in perchlorates, where our DFT code's match a calculation with all the electrons."}, "notes": ["Sites are numbered by element in the order of the structure's list, and are given only where an element's atoms differ by 0.05 e or more.", "A Bader charge is not an oxidation state: in a salt it's usually smaller, and in an alloy it also counts how the atoms share the space.", "Our own script averages the atoms' charges, and gives any maximum of the density on a bond between two like atoms of a non-metal or metalloid to those atoms."], "caution": "The crystal's structure or ground state is in some doubt; see the notes after the results.", "structure": {"cell": {"a": 6.589, "b": 6.617, "c": 6.65, "beta": 96.84}, "sites": [["Cs", "2e", 0.1318, 0.25, 0.3477], ["Nb", "2e", 0.5817, 0.25, 0.9464], ["S", "2e", 0.8828, 0.25, 0.8329], ["S", "4f", 0.3895, 0.5105, 0.7652]], "relaxed_in": "r²SCAN+rVV10", "starting_structure": "a calculated one from the Open Quantum Materials Database"}, "values": {"mean_charges_e": {"Cs": 0.83, "Nb": 1.98, "S": -0.94}, "charges_of_unlike_sites_e": {"S1": -0.86, "S2": -0.97}, "mean_basin_volumes_Å3": {"Cs": 35.6, "Nb": 13.3, "S": 31.7}}, "ground_state": {"method": "r²SCAN+rVV10", "program": "our DFT code", "energy_above_hull_meV_per_atom": 8, "magnetic_order": "none"}, "notes_on_the_results": {"notes": ["The remaining notes are on the crystal's structure and ground state.", "The crystal's relaxation moved far from the starting structure.", "The crystal lies 8 meV per atom above another structure of this formula, one from Alexandria in space group Pnma.", "At its size, the gap in r²SCAN+rVV10 is typically 20 to 40% too narrow, by our tests, and can be under half the real one."]}, "run_times": {"this_property": ["Our DFT code, r²SCAN+rVV10 single point with Bader charges (10 atoms, 150 k-points): 12 s on 16 vCPUs (Intel Xeon)."]}}